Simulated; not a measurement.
{"formula": "Tl2WO4", "space_group": "P-3m1", "property": "Seebeck coefficient against doping and temperature", "of": {"carriers": "holes"}, "method": {"name": "Boltzmann equation at a constant relaxation time, on r²SCAN's bands with spin–orbit coupling", "program": "The DFT code and BoltzTraP2 26.3.1", "known_error": "In our only tests with gaps over 1 eV in r²SCAN, on three oxides and TiCoSb, whose gaps reach 2.2 eV, it fell short of all 14 measured coefficients, typically by a third. Our checks add no k-points between the lines that a note describes, so a value can occasionally be off by several times what they show, above all where many bands cross near an edge, as in a supercell."}, "notes": ["Each mass is that of one parabolic band with as many holes and the same conductivity or Seebeck coefficient.", "The values without an axis are for grains of all orientations side by side.", "While one sign of carrier conducts, the coefficient depends on how the relaxation time changes with energy, and not on its length. The second set of values has scattering in proportion to the density of states, which in doped crystals missed measurements by more, nearly always falling short, and sometimes had the wrong sign.", "The highest power factor is sought among the dopings of 10¹⁷ to 10²¹ per cm³ that give the coefficient the carriers' own sign, and leave the Fermi level within 0.5 eV of the gap.", "Doping only moves the Fermi level in the static crystal's bands, which is crude at 10²¹ per cm³. Phonon drag and polarons are left out, and whether the crystal can be so doped or so heated isn't calculated.", "The remaining notes are on the crystal's structure and ground state.", "A real form can lie above another if it is made at high pressure or temperature. DFT can also misrank two forms, as r²SCAN puts rutile above anatase, and hcp Co above bcc.", "In a wide-gap oxide of Ti, V, Nb, Ta, Mo or W, the gap in r²SCAN is typically 0 to 15% below the measured edge of absorption, by our tests.", "With spin–orbit coupling a gap in r²SCAN is usually too narrow, so it needn't be nearer the real one than the gap without."], "caution": "The crystal's structure or ground state is in some doubt; see the notes after the results.", "values": {"net_doping_per_cm3": [1e+18, 1e+19, 1e+20, 1e+21], "seebeck_coefficient_microvolt_per_K": {"300 K": [698, 499, 301, 106], "600 K": [744, 545, 346, 143], "900 K": [764, 566, 367, 163]}, "seebeck_coefficient_with_scattering_by_density_of_states_microvolt_per_K": {"300 K": [692, 494, 295, 97], "600 K": [735, 537, 338, 135], "900 K": [759, 560, 362, 160]}, "seebeck_coefficient_by_axis_microvolt_per_K": {"a": {"300 K": [700, 502, 303, 108], "600 K": [745, 546, 347, 144], "900 K": [766, 567, 368, 165]}, "c": {"300 K": [695, 497, 298, 104], "600 K": [743, 544, 346, 143], "900 K": [762, 564, 365, 161]}}, "conductivity_over_relaxation_time_1e18_per_ohm_m_s": {"300 K": [0.012, 0.12, 1.2, 12], "600 K": [0.011, 0.11, 1.1, 10], "900 K": [0.0092, 0.092, 0.92, 8.4]}, "conductivity_over_relaxation_time_by_axis_1e18_per_ohm_m_s": {"a": {"300 K": [0.009, 0.09, 0.9, 8.9], "600 K": [0.0082, 0.082, 0.82, 7.7], "900 K": [0.0071, 0.07, 0.7, 6.4]}, "c": {"300 K": [0.018, 0.18, 1.8, 17], "600 K": [0.016, 0.16, 1.6, 15], "900 K": [0.014, 0.14, 1.3, 12]}}, "fermi_level_below_the_valence_band_top_eV": {"300 K": [-0.16, -0.1, -0.03, 0.06], "600 K": [-0.35, -0.23, -0.11, 0.03], "900 K": [-0.56, -0.38, -0.2, 0.0]}, "conductivity_mass_in_electron_masses": {"300 K": [2.3, 2.3, 2.3, 2.4], "600 K": [2.6, 2.6, 2.6, 2.8], "900 K": [3.1, 3.1, 3.1, 3.4]}, "seebeck_mass_in_electron_masses": {"300 K": [4.9, 4.8, 4.8, 3.9], "600 K": [3.5, 3.5, 3.4, 2.9], "900 K": [2.7, 2.7, 2.7, 2.3]}, "highest_power_factor_over_relaxation_time_1e10_W_per_m_K2_s": {"300 K": 16, "600 K": 22, "900 K": 23}, "doping_at_that_power_factor_per_cm3": {"300 K": 4e+20, "600 K": 6e+20, "900 K": 7e+20}, "seebeck_coefficient_at_that_power_factor_microvolt_per_K": {"300 K": 172, "600 K": 188, "900 K": 194}, "gap_of_these_bands_eV": 3.37}, "structure": {"cell": {"a": 6.226, "c": 8.34}, "sites": [["Tl", "1a", 0, 0, 0], ["Tl", "1b", 0, 0, 0.5], ["Tl", "2d", "1/3", "2/3", 0.1805], ["W", "2d", "1/3", "2/3", 0.6826], ["O", "2d", "1/3", "2/3", 0.4683], ["O", "6i", 0.1786, 0.8214, 0.7566]], "relaxed_in": "r²SCAN", "starting_structure": "a calculated one from the Materials Project"}, "ground_state": {"method": "r²SCAN", "program": "dft", "energy_above_hull_meV_per_atom": 10, "magnetic_order": "none"}, "notes_on_the_results": {"notes": ["The bands have a gap of 3.37 eV, against a gap of 3.58 eV without spin–orbit coupling.", "Within 0.3 eV of their top, the valence bands have maxima at K (one valley) and at Γ (one valley, 0.04 eV lower). Valleys with a barrier of under 15 meV between them count as one. Where two bands cross, the interpolation can make the crossing look like a valley.", "The sums count the calculated bands' states within 1.2 eV of the band edges, with BoltzTraP2's limit on the Fermi function's argument (fd._FD_XMAX) set to 60. For the second set, our script finds the mean squared velocity at each energy in bins of 0.005 meV, on up to eight randomly shifted k-meshes.", "BoltzTraP2 interpolated the bands from 255 k-points that symmetry leaves distinct, and misses further points near the edges by about 1 meV. The crystal's lattice planes lie up to 8.3 Å apart, so each k-point near a band edge was put on a line of 16 across the zone, at right angles to those planes. As a check, the sums were repeated with lines of half as many, and with a Fourier series that is smoother from one line to the next, each time with other random shifts. That changes the given tables of Seebeck coefficients and conductivities by 1% or less, with a coefficient's size taken as at least 86 μV/K and at most 500.", "The remaining notes are on the crystal's structure and ground state.", "The crystal lies 10 meV per atom above another structure of this formula, one built by analogy with a form of Tl₂MoO₄, in space group C2."]}, "run_times": {"this_property": ["r²SCAN+SOC single point with band energies, 2 runs (14 atoms, 36 k-points): 12 s (bands at 24 k-points) and 37 s (bands at 120 k-points) on 16 vCPUs (AMD EPYC).", "r²SCAN+SOC single point with band energies (14 atoms, 36 k-points, bands at 153 k-points): 87 s on 16 vCPUs (Intel Xeon).", "BoltzTraP2, band interpolation and Boltzmann transport, 3 runs (14 atoms, 12 bands): from 15 s to 17 s (both of those: 255 irreducible k-points) on 4 vCPUs (AMD EPYC), summing to 47 s.", "BoltzTraP2, band interpolation and search for valleys (14 atoms, 12 bands, 108 irreducible k-points): 2 s on 4 vCPUs (AMD EPYC).", "Together these used 40 vCPU-minutes."]}}